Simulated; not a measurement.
{"formula": "C13H9ClFNO", "space_group": "Cc", "property": "Bader charges", "method": {"name": "r²SCAN+rVV10, with Bader's analysis of the density", "program": "our DFT code", "known_error": "In our tests on over 100 crystals, our DFT code's and VASP's mean charges of an element differed by 0.01 e in the median, and by about 0.3 e at most, in perchlorates, where our DFT code's match a calculation with all the electrons."}, "notes": ["Sites are numbered by element in the order of the structure's list, and are given only where an element's atoms differ by 0.05 e or more.", "A Bader charge is not an oxidation state: in a salt it's usually smaller, and in an alloy it also counts how the atoms share the space.", "Our own script averages the atoms' charges, and gives any maximum of the density on a bond between two like atoms of a non-metal or metalloid to those atoms.", "The remaining notes are on the crystal's structure and ground state.", "In a crystal of molecules, the gap in r²SCAN+rVV10 was typically 35 to 45% narrower than by G₀W₀ in our tests."], "values": {"mean_charges_e": {"C": 0.18, "H": 0.13, "O": -1.25, "N": -1.35, "Cl": -0.22, "F": -0.69}, "charges_of_unlike_sites_e": {"C1": 0.48, "C2": 0.06, "C3": -0.03, "C4": -0.04, "C5": -0.03, "C6": -0.04, "C7": 0.36, "C8": -0.03, "C9": 1.55, "C10": -0.01, "C11": 0.01, "C12": 0.03, "C13": 0.07, "H1": 0.1, "H2": 0.06, "H3": 0.07, "H4": 0.06, "H5": 0.07, "H6": 0.06, "H7": 0.51, "H8": 0.07, "H9": 0.13}, "mean_basin_volumes_Å3": {"C": 10.6, "H": 6.3, "O": 17.5, "N": 14.0, "Cl": 26.8, "F": 16.5}}, "structure": {"cell": {"a": 22.357, "b": 5.341, "c": 9.589, "beta": 107.05}, "sites": [["C", "4a", 0, 0.0091, 0], ["C", "4a", 0.0136, 0.2095, 0.0955], ["C", "4a", 0.1427, 0.2285, 0.8411], ["C", "4a", 0.1459, 0.4223, 0.9399], ["C", "4a", 0.1954, 0.0867, 0.8464], ["C", "4a", 0.2025, 0.4759, 0.0442], ["C", "4a", 0.2518, 0.1404, 0.9515], ["C", "4a", 0.2555, 0.3357, 0.0504], ["C", "4a", 0.3478, 0.0873, 0.5727], ["C", "4a", 0.3909, 0.4237, 0.448], ["C", "4a", 0.4018, 0.2217, 0.5445], ["C", "4a", 0.4396, 0.4374, 0.9259], ["C", "4a", 0.4637, 0.159, 0.6179], ["H", "4a", 0.0616, 0.2615, 0.1505], ["H", "4a", 0.0988, 0.1878, 0.7593], ["H", "4a", 0.1047, 0.468, 0.4352], ["H", "4a", 0.1934, 0.0654, 0.2701], ["H", "4a", 0.2056, 0.3709, 0.6201], ["H", "4a", 0.3, 0.3786, 0.1295], ["H", "4a", 0.315, 0.0179, 0.3543], ["H", "4a", 0.3431, 0.4775, 0.3919], ["H", "4a", 0.4303, 0.2759, 0.855], ["O", "4a", 0.343, 0.0689, 0.6971], ["N", "4a", 0.3056, 0.0011, 0.9518], ["Cl", "4a", 0.4799, 0.0902, 0.2383], ["F", "4a", 0.0482, 0.1225, 0.4802]], "relaxed_in": "r²SCAN+rVV10", "starting_structure": "a measured one from the Crystallography Open Database"}, "ground_state": {"method": "r²SCAN+rVV10", "program": "our DFT code", "energy_above_hull_meV_per_atom": 274, "magnetic_order": "none"}, "notes_on_the_results": {"notes": ["The remaining notes are on the crystal's structure and ground state.", "Its volume ends 6% smaller than in the measured structure from which it began. The calculation leaves out thermal and zero-point expansion."]}, "run_times": {"this_property": ["Our DFT code, r²SCAN+rVV10 single point with Bader charges (52 atoms, 80 k-points): 28 s on 16 vCPUs (AMD EPYC)."]}}